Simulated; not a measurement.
{"formula": "CaLa3Ga4", "space_group": "P4/mmm", "property": "optical response and colour of a metal", "method": {"name": "r²SCAN", "program": "dft", "known_error": "In our tests on 21 metals, its reflectance near 633 nm missed the measured one by 4 percentage points in the median, but by 19 to 28 in copper, TiN and AuAl₂, and in an earlier test by 38 in VN."}, "notes": ["The spectrum is that of independent particles, without local fields or spin–orbit coupling. The free electrons' damping isn't calculated, but taken as 0.1 eV. The transitions between bands are smeared by 0.1 eV, and their lifetimes, which would smooth peaks and dips, are left out.", "A reflectance is a flat surface's at normal incidence, and the colour is that of its mirror reflection in daylight. They and ε are means over polarisations. The film is free-standing and has that mean ε, and the sunlight is AM1.5G. The sphere is far smaller than the wavelength, and a value for a range is a mean over photon energy.", "r²SCAN misplaces the f levels of La, so the transitions from or to them are unreliable.", "The lowest plasmon is taken as the first energy at which ε₁ rises through zero with an ε₂ under 2, or under 5 if that zero is sharp. The strongest peak of energy loss can lie far higher. Over 8 eV ε₁ often grazes zero, so the plasmon can be many eV wide, and another zero could have counted. Its energy hasn't been tested against measurement."], "values": {"unscreened_plasma_energy_of_free_electrons_eV": 3.62, "least_unscreened_plasma_energy_over_polarisations_eV": 3.54, "polarisation_of_plasmon_and_onset": "none, as they are those of the mean ε", "lowest_plasmon_eV": 11.21, "interband_onset_eV": null, "reflectance_percent": {"450 nm": 66, "550 nm": 67, "633 nm": 63, "650 nm": 62}, "permittivity_at_633_nm": {"ε1": -4.3, "ε2": 30}, "interband_ε2": {"0.5 eV": 22, "0.75 eV": 23, "1 eV": 30, "1.25 eV": 40, "1.5 eV": 35, "2 eV": 30, "3 eV": 8.6, "5 eV": 5.4}, "plasmonic_quality_−ε1/ε2_at_633_nm": 0.14, "colour_CIELAB": {"L*": 85, "a*": -4, "b*": 1, "C*": 4}, "sunlight_absorbed_by_an_opaque_piece_percent": 38, "daylight_through_a_10_nm_film_percent": 17, "width_of_hyperbolic_range_eV": 0.0, "absorption_of_a_small_sphere_in_water_um2_per_um3": {"400 to 700 nm": 17, "700 to 1350 nm": 3.9}, "mean_interband_ε2_from_800_to_2500_nm": 30}, "structure": {"cell": {"a": 5.277, "c": 7.559}, "sites": [["Ca", "1a", 0, 0, 0], ["La", "1b", 0, 0, 0.5], ["La", "1c", 0.5, 0.5, 0], ["La", "1d", 0.5, 0.5, 0.5], ["Ga", "4i", 0, 0.5, 0.2433]], "relaxed_in": "r²SCAN", "starting_structure": "a calculated one from the Alexandria database"}, "ground_state": {"method": "r²SCAN", "program": "dft", "energy_above_hull_meV_per_atom": 89, "magnetic_order": "none"}, "notes_on_the_results": {"notes": ["The free electrons' plasma energy is 3.62 eV (3.5 across c and 3.8 along c). The mean ε₁ first rises through zero at 0.68 eV, but with an ε₂ of 24 that is too damped to count as a plasmon. The lowest zero that is sharp, or has little loss, is the plasmon at 11.21 eV.", "Up to 8 eV, the mean ε₂ of the transitions between bands has local peaks of 40 at 1.3 eV and 6.6 at 5.8 eV. It is already over 1 at 0.3 eV, the lowest energy that is looked at, so no onset is given. A clear window, in which it stays under 1 just above the plasmon, is looked for only where the plasmon lies under 5 eV.", "The absorption of a small sphere of it in water has no strong, clear peak between 0.5 and 5 eV, but rises to 89 μm² per μm³ by 5 eV. The sphere's plasmon needs ε₁ near −3.5 and a small ε₂.", "From 1.45 eV to 1.57 eV, ε₁ is negative for one polarisation and positive for another. But to count as hyperbolic it has to be larger in size than ε₂ in both, and no such range is 0.05 eV wide. Within that stretch it comes nearest at 1.54 eV, where ε is −1.2 + 33i across c and 1.5 + 36i along c."]}, "run_times": {"this_property": ["r²SCAN single point with independent-particle optics (8 atoms, 256 k-points, 149 bands, k·p interpolation between the k-points): 92 s on 4 vCPUs (AMD EPYC)."]}}